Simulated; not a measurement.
{"formula": "MnSeO3", "space_group": "P2_1/c", "property": "band gap", "method": {"name": "HSE06, without phonons or spin–orbit coupling", "program": "dft"}, "notes": ["HSE06's band edges were sought on its k-mesh, at points where the ground state's bands lie at or near their edges, and where its own levels pointed to a narrower gap. So a place that symmetry doesn't fix is usually taken from those bands, and is only rough.", "Excitations within a partly filled d shell can absorb light far below this gap.", "Coordinates of k are in the reciprocal axes of the conventional cell.", "The remaining notes are on the crystal's structure and ground state.", "r²SCAN+U can choose the wrong magnetic order, or give one to a crystal that really has none."], "structure": {"cell": {"a": 8.057, "b": 8.353, "c": 10.51, "beta": 125.01}, "sites": [["Mn", "4e", 0.0253, 0.204, 0.0147], ["Mn", "4e", 0.3034, 0.1196, 0.8761], ["Se", "4e", 0.1383, 0.5031, 0.8314], ["Se", "4e", 0.4331, 0.6302, 0.21], ["O", "4e", 0.0287, 0.5119, 0.369], ["O", "4e", 0.0304, 0.0889, 0.641], ["O", "4e", 0.144, 0.1855, 0.3959], ["O", "4e", 0.2887, 0.705, 0.6555], ["O", "4e", 0.3381, 0.2096, 0.2337], ["O", "4e", 0.4719, 0.5849, 0.3845]], "relaxed_in": "r²SCAN+U (U = 1.7 eV on Mn)", "starting_structure": "a measured one from the Crystallography Open Database"}, "values": {"band_gap_eV": 4.32, "gap_type": "indirect, but nearly direct", "valence_top_at": "zone-boundary point k = (0.5, 0, −0.5)", "conduction_bottom_at": "near k = (0.05, 0.35, 0.2)", "least_direct_gap_eV": 4.34, "least_direct_gap_at": "near k = (0.03, 0.42, 0.07)", "sizes_of_the_largest_moments_within_atomic_spheres_μB": {"Mn": 4.21}}, "measured": ["Measured on SeMnO3 (perovskite, Pnma): ordered moment 4.64 μB (for Mn, 2.6 K, neutron powder diffraction).", "Measured on MnSeO3 (Pnma): ordered moment 4.64 μB (for Mn, 2.6 K, neutron powder diffraction)."], "ground_state": {"method": "r²SCAN+U", "program": "dft", "energy_above_hull_meV_per_atom": 0, "band_gap_eV": 3.33, "magnetic_order": "antiferromagnetic"}, "notes_on_the_results": {"on_the_method": {"known_error": "We have no test on such salts of divalent manganese, and in our tests on ten ionic halides without moments, to which it gave 4 to 6 eV, HSE06 was 1.1 to 2.6 eV narrower than the measured band gap."}}, "run_times": {"this_property": ["HSE06 single point with band energies (40 atoms, 12 k-points, bands at 9 k-points, spin-polarised): 85 s on 32 vCPUs (AMD EPYC)."]}}